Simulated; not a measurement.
{"formula": "Rb2Zn3AcF12", "space_group": "R-3m", "property": "orbital make-up of the electronic states", "method": {"name": "r²SCAN, with Löwdin's projections of the states", "program": "our DFT code", "known_error": "In our tests on 61 crystals, our DFT code and VASP agreed within 0.05 eV on a centre and 1 point on a share nine times in ten, but another choice of orbitals often changes a share by 10 to 60% of itself, and typically moves a centre by 0.1 eV, or by 0.3 for an early metal's d and 0.7 for a metal's p."}, "notes": ["Our DFT code projects the states on free atoms' orbitals, made orthogonal by Löwdin's method, and our own script averages over energy, so counts and shares are approximate.", "A shell's centre is the mean energy of the middle 80% of its filled states, over all its element's atoms, and its marks are the means around their 10% and 90% points. Its count includes its share of the bonds, so a formally empty shell has one too.", "What a shell has below the lowest energy that is counted, as in the 2s bands of N, O and F, is left out, so its count can be short.", "In our tests against measurement (in arXiv:1505.05245 and arXiv:2007.11150), r²SCAN put the d states of Zn and Cd 1.6 to 3.2 eV too high.", "Energies are from the Fermi level, and states are counted down to −12 eV, or −17 for Rb 4p and Zn 3d. A shell may have gaps between its marks, so its centre is a mean and needn't be a level. Weight in a distant band can pull a mark far out, and the centre too.", "Densities of states are of both spins, and are converged to about 5%, except beside narrow peaks and in dips. Those at the Fermi level are averaged over about 0.1 eV, so beside a steep edge they take in its tail.", "The empty d shell of Rb isn't projected on, though those of Ca, Sr and Ba are. So the other atoms' figures take in part of that weight, and can read up to about a fifth higher than they would beside one of those three.", "The rest of the states lies in shells that aren't named, such as most elements' outer s, or in no orbital, as between the atoms. Most metals' empty p shells aren't projected on, so their neighbours' counts and shares take in part of that weight.", "The d shell of Ac is wide enough to take in part of the neighbours' states, so its weight in the filled states and at the Fermi level can be too high.", "The f shell of Ac is empty in the free atom, so its count is mixed in from other states, and its weight in the filled states and at the Fermi level depends much on the projection.", "These states are calculated without spin–orbit coupling, which would split Rb 4p.", "The remaining notes are on the crystal's structure and ground state.", "Without a U, r²SCAN can turn an insulating oxide or halide with moments into a metal.", "r²SCAN can give a metal moments that are too large, or that the real one lacks, and can choose the wrong order."], "caution": "The crystal's structure or ground state is in some doubt; see the notes after the results.", "structure": {"cell": {"a": 7.597, "c": 16.571}, "sites": [["Rb", "6c", 0, 0, 0.3936], ["Zn", "9d", 0.5, 0, 0.5], ["Ac", "3a", 0, 0, 0], ["F", "18h", 0.1229, 0.8771, 0.1417], ["F", "18h", 0.1501, 0.8499, 0.7177]], "relaxed_in": "r²SCAN", "starting_structure": "a calculated one from the Alexandria database"}, "values": {"filled_shells": {"Rb 4p": {"electrons_per_atom": 6.0, "centre_eV": -7.67, "lower_mark_eV": -8.0, "upper_mark_eV": -7.3}, "Zn 3d": {"electrons_per_atom": 9.8, "centre_eV": -3.72, "lower_mark_eV": -5.0, "upper_mark_eV": -1.2}, "Ac 6d": {"electrons_per_atom": 0.8, "centre_eV": -2.93, "lower_mark_eV": -4.9, "upper_mark_eV": -1.8}, "Ac 5f": {"electrons_per_atom": 0.4, "centre_eV": -2.64, "lower_mark_eV": -5.2, "upper_mark_eV": -1.3}, "F 2p": {"electrons_per_atom": 5.7, "centre_eV": -2.32, "lower_mark_eV": -4.7, "upper_mark_eV": -1.0}}, "states_at_the_fermi_level_per_eV_per_atom": 0.45, "mean_states_per_eV_per_atom_in_ranges_from_the_fermi_level": {"−1.5 to 0 eV": 0.75, "−0.3 to 0 eV": 0.35, "0 to 0.3 eV": 0.18, "0 to 1.5 eV": 0.036}, "shares_at_the_fermi_level_percent": {"F 2p": 65, "Zn 3d": 33, "the rest": 1}, "states_at_the_fermi_level_per_eV_per_atom_of_its_element": {"Zn 3d": 0.9, "Ac 6d": 0.018, "Ac 5f": 0.01, "F 2p": 0.44}}, "ground_state": {"method": "r²SCAN", "program": "our DFT code", "energy_above_hull_meV_per_atom": 39, "magnetic_order": "ferromagnetic", "kind_of_order_is_decided_in_this_method": false}, "notes_on_the_results": {"notes": ["Within 1.5 eV of the Fermi level the density of states, per eV and atom and averaged over about 0.1 eV, is highest (1.64) at the lower end of that range. Within 1.5 eV of the Fermi level it is lowest (0.000) at the upper end of that range.", "The remaining notes are on the crystal's structure and ground state.", "The magnetic order is undecided, since a rougher run with opposed spins, which are slight within the atomic spheres, ended near or below parallel spins and wasn't followed up.", "The ground state's Fermi level lies less than 0.1 eV below a gap of about 5.8 eV, with 1 hole between them for every 18 atoms."]}, "run_times": {"this_property": ["Our DFT code, r²SCAN single point with density of states (18 atoms, 6×6×6 k-mesh, 11×11×11 k-mesh for the density of states, spin-polarised): 1.8 min on 16 vCPUs (Intel Xeon)."]}}